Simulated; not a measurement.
{"formula": "MgHgSe2", "space_group": "P3m1", "property": "lattice thermal conductivity", "of": {"temperature_K": 600}, "method": {"name": "the phonons' Boltzmann equation with three-phonon, four-phonon and isotope scattering, and wave-like tunnelling between branches, on forces from r²SCAN+rVV10", "program": "The DFT code, phono3py 4.13 and FourPhonon 1.3, with our own scripts for the force constants", "known_error": "In our tests near 300 K, some in PBEsol, crystals that were too anharmonic for this method or had imaginary modes came out at 0.3 to 4 times the measured value."}, "notes": ["Mg and Hg are ordered here on sites with like surroundings, over which a real sample may mix them at random. The conductivity is the ordered model's. Scattering by disorder is left out, so the disordered alloy's may be several times lower, above all where it mixes unlike masses.", "An element's sites are numbered in the order in which the structure lists them.", "Wavevectors q are in the reciprocal axes of the conventional cell.", "The values leave out spin–orbit coupling.", "The remaining notes are on the crystal's structure and ground state.", "Without spin–orbit coupling, a narrow gap in r²SCAN+rVV10 of a compound of Sb, Te, Hg or Tl can be too wide as well as too narrow."], "caution": "Some of these results are doubtful; see the notes after them.", "values": {"conductivity_W_per_m_K": null}, "structure": {"cell": {"a": 4.279, "c": 6.94}, "sites": [["Mg", "1a", 0, 0, 0], ["Hg", "1b", "1/3", "2/3", 0.4892], ["Se", "1a", 0, 0, 0.6283], ["Se", "1b", "1/3", "2/3", 0.106]], "relaxed_in": "r²SCAN+rVV10", "starting_structure": "a calculated one from the Open Quantum Materials Database"}, "ground_state": {"method": "r²SCAN+rVV10", "program": "dft", "energy_above_hull_meV_per_atom": 38, "magnetic_order": "none"}, "notes_on_the_results": {"notes": ["The conductivity isn't settled, since in displacements as large as thermal motion's at 600 K the cubic forces are 38.1% of the harmonic ones, and we trust force constants of the lattice at rest only up to 30%. The fitted force constants give no imaginary phonon.", "Its phonons' widths are on average 18.3% of their frequencies, counting none as over 100%, where we trust this perturbation theory only up to 8%. Without four-phonon scattering, whose calculated rates are unsure once they are so high, the mean width would be 8.8%. The solution itself came to 0.72 W/(m K), as a mean over directions. That and the figures below may be far off, and count as no values. In our tests, crystals that were too anharmonic mostly came out at 0.4 to 0.9 times their measured conductivities, but CuI at 4 times. The force constants were fitted to the forces in 150 randomly displaced supercells, with Born charges found by perturbation theory with r²SCAN.", "By direction, the solution came to 0.86 W/(m K) in the plane of a and b, and 0.44 along c.", "The heat capacity is 1.48 MJ/(m³ K). In displacements as large as classical thermal motion's, the cubic forces are 38% of the harmonic ones. The strongest bonds set that figure, which says little of a loosely held atom. Over all the modes, most of which carry little heat, the phonons' widths are on average 18.3% of their frequencies, and would be 8.8% without four-phonon scattering. Four-phonon collisions make 51% of the scattering of those that carry the heat.", "Half of the heat is carried by phonons below 64 cm⁻¹, and nine tenths below 96, in a spectrum that reaches 307 and whose widest gap runs from 180 to 259. Half is carried by free paths of over 3.9 nm, in modes that hold 3.0% of the heat capacity. Half is carried by phonons that are faster than 1.9 km/s, and half by those that live longer than 1.8 ps. These medians follow whichever modes still carry the heat, so more scattering can raise them.", "By frequency, in steps of 20 cm⁻¹ from zero, the shares of the heat are 23, 8, 14, 25, 21 and 4%, with 4% above 120. By branch, counted from the lowest at each wavevector, the first 6 carry 7, 16, 13, 36, 24 and 2%, and the other 6 together 2%.", "These are the 8 modes with the largest shares of the heat on this mesh of 3,971 wavevectors, each with its number of equivalent wavevectors, its frequency, speed and lifetime, and their joint share: branch 2 at q = (1/19, 0, 0), ×6, 7 cm⁻¹, 1.5 km/s, 91 ps, 3.9%; branch 2 at q = (1/19, 0, 1/11), ×6, 11 cm⁻¹, 2.0 km/s, 38 ps, 2.5%; branch 3 at q = (1/19, 0, 0), ×6, 16 cm⁻¹, 3.0 km/s, 14 ps, 2.2%; branch 2 at q = (0, 1/19, 1/11), ×6, 10 cm⁻¹, 1.8 km/s, 34 ps, 1.8%; branch 1 at q = (1/19, 0, 0), ×6, 7 cm⁻¹, 1.3 km/s, 58 ps, 1.8%; branch 3 at q = (0, 0, 1/11), ×2, 17 cm⁻¹, 3.7 km/s, 16 ps, 1.4%; branch 3 at q = (0, 1/19, 1/11), ×6, 21 cm⁻¹, 2.9 km/s, 6.8 ps, 0.9%; branch 3 at q = (1/19, 0, 1/11), ×6, 21 cm⁻¹, 2.8 km/s, 6.9 ps, 0.8%. The modes nearest Γ also stand for the longer waves that the mesh misses, so their shares, and those of the lowest frequencies, depend on the mesh. The four-phonon rates are sampled at random, so the lifetime and share of a mode that is scattered mostly that way can be far off.", "It would be 116% higher without four-phonon scattering, 1% higher with one isotope of each element, and the same by relaxation times, which treat every collision as resisting the flow. The rise without four-phonon scattering is more than those collisions' share suggests, partly since it rests on modes with little other scattering, which are sampled coarsely. Tunnelling between modes gives 21% of it, or 0.15 W/(m K), which is left out of the shares of the heat above. Our own correction for the longest sound waves, which phono3py's mesh samples poorly, gives 6% of the conductivity. In grains of 100 nm, whose walls scatter every phonon, it is 0.65 W/(m K), or 90% as much. Of the heat in those grains, tunnelling aside, half is carried below 67 cm⁻¹ and nine tenths below 98, and the lowest three branches carry 30%. With the bulk crystal's tunnelling, the conductivity within such a grain is 0.79 W/(m K) along a, 0.79 along b and 0.37 along c. Tunnelling isn't calculated again for the mean values without four-phonon scattering, with one isotope of each element and in grains, but is held at 0.15 W/(m K).", "By the fitted force constants, the lowest optical mode at Γ is 31 cm⁻¹, moving the atoms mostly perpendicular to c, with 56% of its kinetic energy on Se (54% on Se2), 27% on Hg and 17% on Mg; and the lowest mode of the waves that double the cell, at M, is 13 cm⁻¹, moving the atoms mostly perpendicular to c, with 83% of its kinetic energy on Hg and 17% on Se (17% on Se1). Under 40 cm⁻¹ the fit can be off by tens of cm⁻¹, and can hide a weak instability.", "At 600 K its phonons are strongly damped. Heat then also shifts their frequencies, which is left out, and can change the value by a third or more.", "A separate calculation of its harmonic spectrum, by frozen waves, found no imaginary mode at its own wavevectors."]}, "run_times": {"this_property": ["Drawing of randomly displaced supercells: 1 s on 4 vCPUs (AMD EPYC).", "r²SCAN+rVV10 single point, 70 runs: from 6 s (32 atoms, 2×2×2 k-mesh) to 37 s (32 atoms, 3×3×3 k-mesh) on 16 vCPUs (AMD EPYC), summing to 16 min.", "r²SCAN+rVV10 single point, 84 runs: from 10 s (16 atoms, 2×2×2 k-mesh) to 36 s (28 atoms, 8 k-points) on 4 vCPUs (AMD EPYC), summing to 30 min.", "r²SCAN DFPT permittivity and Born charges with their ground state (4 atoms, 450 k-points, further k-points of its own for the field's response): 24 s on 16 vCPUs (AMD EPYC).", "phono3py and FourPhonon, phonon Boltzmann transport with three-phonon scattering and randomly sampled four-phonon processes, after a fit of force constants to given forces (4 atoms, 3,971 three-phonon q-points): 5.0 min on 16 vCPUs (AMD EPYC).", "Together these used 7.8 vCPU-hours."]}}